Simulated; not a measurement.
{"formula": "Sr2TaVO6", "space_group": "I4/m", "property": "Bader charges", "method": {"name": "r²SCAN+U (U = 1 eV on V), with Bader's analysis of the density", "program": "our DFT code", "known_error": "In our tests on over 100 crystals, our DFT code's and VASP's mean charges of an element differed by 0.01 e in the median, and by about 0.3 e at most, in perchlorates, where our DFT code's match a calculation with all the electrons."}, "notes": ["A Bader charge is not an oxidation state: in a salt it's usually smaller, and in an alloy it also counts how the atoms share the space.", "Our own script averages the atoms' charges, and gives any maximum of the density on a bond between two like atoms of a non-metal or metalloid to those atoms.", "The values leave out spin–orbit coupling.", "The remaining notes are on the crystal's structure and ground state.", "In our tests on oxides, the gap in r²SCAN with a U missed measured ones by 0.5 eV on average, and was about as often too wide as too narrow.", "r²SCAN+U can choose the wrong magnetic order, or give one to a crystal that really has none.", "With a U, an order of the d orbitals can distort a crystal far more than it really does."], "structure": {"cell": {"a": 5.548, "c": 8.092}, "sites": [["Sr", "4d", 0, 0.5, 0.25], ["Ta", "2a", 0, 0, 0], ["V", "2b", 0, 0, 0.5], ["O", "4e", 0, 0, 0.2447], ["O", "8h", 0.2141, 0.2861, 0]], "relaxed_in": "r²SCAN+U (U = 1 eV on V)", "starting_structure": "a calculated one from the Materials Project"}, "values": {"mean_charges_e": {"Sr": 1.63, "Ta": 2.96, "V": 1.99, "O": -1.37}, "mean_basin_volumes_Å3": {"Sr": 15.7, "Ta": 8.8, "V": 7.7, "O": 12.8}}, "ground_state": {"method": "r²SCAN+U", "program": "our DFT code", "energy_above_hull_meV_per_atom": 0, "magnetic_order": "antiferromagnetic"}, "notes_on_the_results": {"notes": ["The remaining notes are on the crystal's structure and ground state.", "The crystal's relaxation began in space group I4/mmm with 10 atoms in the primitive cell, and didn't keep that symmetry."]}, "run_times": {"this_property": ["Our DFT code, r²SCAN+U single point with Bader charges (20 atoms, 192 k-points, spin-polarised): 2.2 min on 16 vCPUs (Intel Xeon)."]}}